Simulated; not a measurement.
{"formula": "Na2PtH6", "space_group": "Fm-3m", "property": "point defect", "of": {"defect": "Sr on Na's site"}, "method": {"name": "r²SCAN supercell at one k-point, searched from several starting structures in PBEsol, corrected for its size, and set against HSE06's band edges", "program": "VASP 6.6.1, with our DFT code for the band edges and the permittivity, and pydefect 0.10.1 for the correction"}, "notes": ["Charges from +1 to −1 were calculated, in a supercell of 72 atoms whose images lie 10.3 Å apart. There, at one mean-value k-point, away from Γ, VASP relaxed eleven defect structures with PBEsol, and then, with r²SCAN, the best at each charge that the defect held. A relaxation stops, often at its first step in the second functional, once it is predicted to gain under 4 meV more in the first or 8 meV in the second, and that gain is counted. One that runs out of steps may have up to 50 meV left. The size correction (after Kumagai and Oba) uses a static permittivity of 6.6.", "Only the nearest neighbours are listed, so longer bonds may be left out. In such a compound of Pt, HSE06's gap may be too wide as well as too narrow, and the levels' depths err with it. The edges' error also passes into the formation energies of charged states, and of those with a shallow or localised carrier.", "The remaining notes are on the crystal's structure and ground state.", "The gap in r²SCAN is typically 20 to 30% too narrow, by our tests.", "With spin–orbit coupling a gap in r²SCAN is usually too narrow, so it needn't be nearer the real one than the gap without."], "caution": "Some of these results are doubtful; see the notes after them.", "values": {"host_band_gap_eV": 4.61, "stable_charges": [1, 0], "transition_levels": [{"charges": "+1/0", "above_valence_band_eV": 4.47, "below_conduction_band_eV": 0.13, "kind": "shallow donor"}], "formation_energy_with_fermi_level_at_valence_band_top_eV": {"+1": -3.4, "0": 1.07}, "formation_energy_with_fermi_level_in_mid_gap_eV": -1.1, "growth_for_these_energies": {"chemical_potentials_from_elements_at_0_K_eV": {"Sr": -1.24, "Na": -0.18}, "in_equilibrium_with": ["solid Na₂PtH₄ from the Materials Project", "solid Sr₂PtH₆ from the Materials Project"]}}, "structure": {"cell": {"a": 7.266}, "sites": [["Na", "8c", 0.25, 0.25, 0.25], ["Pt", "4a", 0, 0, 0], ["H", "24e", 0.2251, 0, 0]], "relaxed_in": "r²SCAN", "starting_structure": "a calculated one from the Materials Project"}, "ground_state": {"method": "r²SCAN", "program": "our DFT code", "energy_above_hull_meV_per_atom": 0, "magnetic_order": "none"}, "notes_on_the_results": {"notes": ["Aligned by the mean electrostatic potential, HSE06's valence-band top lies 0.38 eV below r²SCAN's, and its conduction-band bottom 0.27 eV above r²SCAN's, whose gap is 3.95 eV with the supercell's settings. These values leave out spin–orbit coupling, which narrows the ground state's gap by 0.15 eV. Unless it is said below, a deep level stays put while those edges move, so its depth changes by that edge's shift.", "The level (+1/0) is shallow: no deeper state of its electron was found by a search that began in PBEsol, and a hydrogen-like model with a calculated band mass of 0.42 free-electron masses binds it by roughly 0.13 eV.", "At a charge of +1, it has 12 H at 2.62 Å and 4 Pt at 3.16 Å, where Na had 12 H at 2.58 Å and 4 Pt at 3.15 Å.", "By these energies the crystal can't form from H₂ at 1000 K and 1 bar (−0.71 eV for H), so the growth that needs the least of that gas is taken, whether or not it is the best.", "This method can miss carriers that trap themselves on low-spin Co in its oxides, so it may miss one on Pt here, and a shallow level may in truth be deep. At a charge of −1 the extra electrons spread widely from each of the search's usual starting structures that settled in PBEsol, whose conduction band lies too low. So four distorted starting structures were relaxed again at a k-point where that band lies 0.58 eV higher. None gave a settled structure with those electrons localised in the gap. A DX centre isn't ruled out.", "With the Fermi level at the valence-band top, the formation energy is 6.51 eV at a charge of −1. By these runs that charge is never stable, and in a larger cell the defect may not keep it.", "With the Fermi level less than 3.40 eV above the valence-band top its energy is below zero, so it would form until it had pushed the Fermi level back."], "on_the_method": {"known_error": "Twenty donors' levels were 0.15 eV from measured ones on average, but the seven deeper than 0.1 eV were 0.4 off and the worst 1.4; formation energies were 0.5 eV off for Schottky and Frenkel pairs, nearly all in halides, and a like calculation of neutral oxygen vacancies was 0.8 eV off."}}, "run_times": {"this_property": ["Our DFT code, r²SCAN single point (9 atoms, 5×5×5 k-mesh): 3 s on 4 vCPUs (Intel Xeon 6975P-C).", "Our DFT code, HSE06 single point with band energies (9 atoms, 4×4×4 k-mesh, bands at 1 k-point): 6 s on 16 vCPUs (Intel Xeon).", "Our DFT code, r²SCAN single point with band energies (9 atoms, 6×6×6 k-mesh, bands at 4 k-points): 5 s on 4 vCPUs (Intel Xeon).", "Our DFT code, r²SCAN DFPT Γ-point phonons, permittivity and Born charges with their ground state (9 atoms, 5×5×5 k-mesh, further k-points of its own for the field's response): 14 s on 4 vCPUs (Intel Xeon).", "pydefect, finite-size charge corrections, 11 runs: 2 to 3 s each on 4 vCPUs (AMD EPYC), summing to 26 s.", "Its runs, timed or not, include those on the perfect crystal, and any on an element, but not those behind its hull of competing phases."]}}